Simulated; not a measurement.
{"formula": "Ag9AlS6", "space_group": "P1", "property": "Bader charges", "method": {"name": "r²SCAN, with Bader's analysis of the density", "program": "our DFT code", "known_error": "In our tests on over 100 crystals, our DFT code's and VASP's mean charges of an element differed by 0.01 e in the median, and by about 0.3 e at most, in perchlorates, where our DFT code's match a calculation with all the electrons."}, "notes": ["Sites are numbered by element in the order of the structure's list, and are given only where an element's atoms differ by 0.05 e or more.", "A Bader charge is not an oxidation state: in a salt it's usually smaller, and in an alloy it also counts how the atoms share the space.", "Our own script averages the atoms' charges, and gives any maximum of the density on a bond between two like atoms of a non-metal or metalloid to those atoms.", "The remaining notes are on the crystal's structure and ground state.", "r²SCAN puts Cu's and Ag's filled d levels too high, so such a compound's gap is typically 0.6 to 1.1 eV too narrow, and can close."], "values": {"mean_charges_e": {"Ag": 0.38, "Al": 2.34, "S": -0.97}, "charges_of_unlike_sites_e": {"Ag1": 0.37, "Ag2": 0.33, "Ag3": 0.39, "Ag4": 0.41, "Ag5": 0.37, "Ag6": 0.4, "Ag7": 0.41, "Ag8": 0.37, "Ag9": 0.41, "S1": -1.07, "S2": -1.11, "S3": -0.73, "S4": -1.11, "S5": -1.1, "S6": -0.69}, "mean_basin_volumes_Å3": {"Ag": 18.8, "Al": 5.1, "S": 23.4}}, "structure": {"cell": {"a": 7.56, "b": 7.598, "c": 7.664, "alpha": 90.14, "beta": 119.59, "gamma": 119.65}, "sites": [["Ag", "1a", 0, 0, 0], ["Ag", "1a", 0.0237, 0.8028, 0.3918], ["Ag", "1a", 0.2794, 0.2577, 0.4509], ["Ag", "1a", 0.3288, 0.0399, 0.8709], ["Ag", "1a", 0.4788, 0.4984, 1.0019], ["Ag", "1a", 0.5169, 0.0165, 0.4621], ["Ag", "1a", 0.6052, 0.6569, 0.4301], ["Ag", "1a", 0.6902, 0.9616, 0.1507], ["Ag", "1a", 0.9335, 0.3854, 0.4745], ["Al", "1a", 0.9464, 0.496, 0.9588], ["S", "1a", 0.1761, 0.6103, 0.3173], ["S", "1a", 0.205, 0.6384, 0.8561], ["S", "1a", 0.4655, 0.2683, 0.2385], ["S", "1a", 0.6897, 0.6007, 0.8124], ["S", "1a", 0.7141, 0.1358, 0.8585], ["S", "1a", 0.9709, 0.0462, 0.5458]], "relaxed_in": "r²SCAN", "starting_structure": "a calculated one from the Alexandria database"}, "ground_state": {"method": "r²SCAN", "program": "our DFT code", "energy_above_hull_meV_per_atom": 1, "magnetic_order": "none"}, "run_times": {"this_property": ["Our DFT code, r²SCAN single point with Bader charges (16 atoms, 5×5×5 k-mesh): 28 s on 16 vCPUs (AMD EPYC)."]}}